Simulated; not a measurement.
{"title": "A matched pair for the selective deposition of Al₂O₃: AlCl₃, with no inhibitor, on W(110) and on SiO₂", "precursor": "AlCl₃ [aluminium trichloride]", "series": ["Selective deposition: AlCl₃ [aluminium trichloride], with no inhibitor, on two surfaces. The first is each member in turn, and the second is amorphous SiO₂ with 4.1 OH per nm²", "Selective deposition: each precursor, with no inhibitor, on two surfaces. The first is bare W(110), and the second is amorphous SiO₂ with 4.1 OH per nm²"], "method": "Plane-wave PAW DFT, on periodic slabs. Learned potentials quenched any glass and proposed the poses and paths, and r²SCAN+rVV10 refined the lowest, so it gives the structures, bond lengths and charges. The other functionals' energies are single points on those structures, with hybrids only where the slab has a gap. A lower pose or path may exist, and only a few sorts of first reaction were searched.", "known_errors": "Such calculations failed our test of whether they predict a measured selectivity. A kinetic rule, which we fixed beforehand, turned their energies into a call of growth on one surface, on the other, or with no selectivity. It was right for 22 of 50 published cases (44%), where always saying “no selectivity” is right for 25. Of the 25 selective cases it got 6 and had 3 backwards, and it called 9 of the other 25 selective. Where all the functionals agreed it was right for 19 of 38. On 24 further cases it got 11, as does that same guess. This tests the slabs, the energies and that rule together, and says nothing of any one energy's accuracy. The simpler comparisons of rates that are given here weren't tested themselves, and neither they nor the methods' agreement should be read as a forecast of whether or where a film grows. Each surface is one small, ideal patch, which is taken to stay as it is. A rate is that of the most reactive site that was found, however scarce, so a face with few such sites can seem as reactive as one with many. Steps, grain boundaries, dirt, later reactions, the precursor's decomposition in the gas and the growth of nuclei are left out, so a ratio of first steps' rates isn't a film's selectivity. This method's transition states missed our check against measurements: r²SCAN+rVV10 put 18 of 19, mostly of small molecules on silicon and metals, lower against the gas than experiments do, and was off by 0.38 eV on average (76% of their mean size, or 3.7 decades in a rate at 250 °C), and rev-vdW-DF2 by 0.30 eV (59%). A second check judged r²SCAN+rVV10's mean errors by pass marks that we fixed beforehand. Its measurements are mostly of small molecules, and its desorptions mostly of weakly bound ones, near 200 K. The 55 free-energy barriers to desorption from metals were 22% off, mostly too high, which passes, but is no better than guessing one value for all (rev-vdW-DF2 was 30% off, mostly too low, and misses). Without Au and Ag r²SCAN+rVV10's error is 32%, which would miss. The 31 on bare oxides and graphite were 18% off, which passes (rev-vdW-DF2 was 29% off, and misses). The 20 prefactors of desorption were 1.5 decades off, mostly too high, which only just passes, but is no better than guessing one value for all. The 16 free-energy barriers to a first reaction on metals were 26% off, mostly too low, which misses (rev-vdW-DF2 was 26% off, mostly too low, and misses). The 14 free-energy barriers to a layer's decomposition on metals were 51% off, mostly too high, which misses, and is no better than guessing one value for all (rev-vdW-DF2 was 50% off, and misses). The worst was four times too high, in a perfect layer that left its fragments no free site, and 3 more layers gave no value. The 10 chances that a precursor reacts at a collision were 4.2 decades off, too high in 8, which misses, and is no better than guessing one value for all (rev-vdW-DF2 was 4.0 decades off, too high in 8, and misses). About half of those references are our estimates from the dose that saturates a face, whereas the calculation is for its best site. The 12 chances that H₂ or CH₄ reacts at a collision with a metal were 1.6 decades off, too high in 12, which passes (rev-vdW-DF2 was 1.0 decades off, too high in 10, and passes). The 43 full layers' densities were 27% off, which misses. On metals the outcome was right for 42 of 43 molecules that react on heating, and 18 of 27 that leave whole, which misses. Another 5 of its slowest cases hadn't ended. No rate was checked for a precursor of Mo, Ru or Hf, on a native oxide, or for any precursor on a layer. The SiO₂ slab isn't in its lowest form. The values here count from the slab as it was prepared, unless they say otherwise.", "definitions": "Energies are electronic ones, in eV, with no zero-point term. A binding energy, a top and a reaction energy count from the surface and the molecule apart, and are negative where they lie lower. A reaction's top is its highest saddle, or what stands in for one, and its products may lie higher still. Its barrier is that top above the whole molecule's bound state, as it's given. No barrier was searched between that state and the gas or a path's start, so the desorption barrier is taken as the binding's size. A reaction's values are those of the site where its path was followed, and its product may lie lower at another. A table of the fastest reaction's rates takes each method's own fastest at each temperature. A star marks what is bound to the surface, and ·H a molecule or ligand that has taken up a hydrogen.", "rates": {"about": "Rates are by transition-state theory, from each named method's energies on r²SCAN+rVV10's structures, with a value for each temperature. The spread is the range of the methods' logarithms. rev-vdW-DF2 and optB88-vdW are close kin, so their agreement shows little. Gases are ideal, with their translation, rigid rotation, symmetry number and spin. Calculated vibrations are r²SCAN+rVV10's harmonic ones, of the whole molecule and of the surface's light atoms that it engages. A small imaginary one counts as real, and any under 50 cm⁻¹ is raised to that. Every site is taken to cover 0.2 nm², to match the calculated one, to ignore its neighbours and to trap each molecule that strikes it while it's empty. Desorption follows from that by detailed balance. “At once” marks a constant over kT/h, about 10¹³ s⁻¹, where this theory fails and no spread is given. A reaction's rate is how fast an unreacted site is converted for good, if that were its only reaction. A product can fall back until its by-product leaves, or until a further step uses it up, which is assumed to take a second. Only the time that a site spends unreacted is counted, so a rate can exceed that step's. A reaction with no barrier, whose product lies below the bound molecule, is taken straight from the gas, with no wait as that molecule, so its rate is an upper limit. The rate includes the wait for a molecule, so it can't exceed the collisions, and methods that all reach that limit may still differ on the barrier. Tunnelling, other conformers and a weakly bound molecule's free gliding are left out, so the spread isn't the whole error. These are single steps on an ideal face, and not rates of growth.", "celsius": [150, 250, 350], "pressures_Pa": {"precursor": 10}}, "surfaces": {"W(110)": {"is": "bare W(110)", "work_function_eV": {"r²SCAN+rVV10": 4.99}}, "SiO₂": {"is": "amorphous SiO₂ with 4.1 OH per nm²", "note": "This is one patch of 1.5 nm² of one glass, whose sites differ from each other and from other patches'. It has strained small rings, and hollows about 5 Å deep.", "its_form_here": "These are the values of another form of the surface, 0.02 eV below the prepared one in r²SCAN+rVV10, to which it relaxed once a molecule was taken off.", "slab's_band_edges_from_the_vacuum_eV": {"r²SCAN+rVV10": {"highest_filled": -7.92, "lowest_empty": -1.73}, "HSE06-D3(BJ)": {"highest_filled": -8.86, "lowest_empty": -1.54}}}}, "precursor_on_the_clean_surfaces": {"W(110)": {"cell": "1.13 nm², 64 atoms before the gas, 3×3 k-points and 510 eV", "whole_molecule": {"held_by": "3 bonds between its Al and the face's W and 2 bonds between its Cl and the face's W", "shortest_distances_Å": {"its Al to the face's W": 2.7, "its Cl to the face's W": 2.57}, "its_most_stretched_bond": "Al–Cl, by 10%", "bader_charge_of_the_bound_molecule_e": -0.32, "binding_energy_eV": {"r²SCAN+rVV10": -2.72, "rev-vdW-DF2": -2.43, "optB88-vdW": -2.4, "spread": "0.32 eV (12%)"}, "vibrations": "calculated", "desorption": {"log10_prefactor_per_second_at_250_C": 16.5, "log10_rate_constant_per_second": {"r²SCAN+rVV10": [-14.6, -8.7, -4.7], "rev-vdW-DF2": [-11.2, -5.9, -2.3], "optB88-vdW": [-10.8, -5.6, -2.1], "spread": [3.8, 3.1, 2.6]}}}, "fastest_reaction_by_r²SCAN+rVV10_at_250_C": {"equation": "AlCl₃ → AlCl₂* + Cl*", "doubts": ["Some of these results are doubtful; see the notes after them."], "sort": "scission of its Al–Cl bond", "bader_charge_of_the_gas's_atoms_at_its_end_e": -0.61, "reaction_energy_eV": {"r²SCAN+rVV10": -3.17, "rev-vdW-DF2": -2.81, "optB88-vdW": -2.68, "spread": "0.49 eV (15%)"}, "vibrations": "calculated", "notes_on_the_results": {"doubts": ["No barrier was found on the path to its product, so its rate is an upper limit.", "Its reaction energy is that of a lower form of the product, to which no way was calculated."]}}, "log10_rate_of_the_fastest_reaction_per_site_per_second": {"r²SCAN+rVV10": [4.3, 4.3, 4.3], "rev-vdW-DF2": [4.3, 4.3, 4.3], "optB88-vdW": [4.3, 4.3, 4.3], "spread": [0.0, 0.0, 0.0]}}, "SiO₂": {"cell": "1.45 nm², 101 atoms before the gas, 1×1 k-points and 540 eV", "whole_molecule": {"held_by": "1 bond between its Al and the face's O and 1 hydrogen bond between its Cl and the face's H", "shortest_distances_Å": {"its Al to the face's O": 1.85, "its Cl to the face's H": 2.28}, "its_most_stretched_bond": "Al–Cl, by 4%", "bader_charge_of_the_bound_molecule_e": 0.02, "binding_energy_eV": {"r²SCAN+rVV10": -1.88, "rev-vdW-DF2": -1.67, "optB88-vdW": -1.81, "HSE06-D3(BJ)": -1.91, "ωB97M-V": -1.79, "spread": "0.24 eV (13%)"}, "vibrations": "calculated", "desorption": {"log10_prefactor_per_second_at_250_C": 17.2, "log10_rate_constant_per_second": {"r²SCAN+rVV10": [-4.3, -0.2, 2.6], "rev-vdW-DF2": [-1.8, 1.8, 4.3], "optB88-vdW": [-3.5, 0.5, 3.1], "HSE06-D3(BJ)": [-4.7, -0.5, 2.3], "ωB97M-V": [-3.3, 0.7, 3.3], "spread": [2.9, 2.3, 2.0]}}}, "fastest_reaction_by_r²SCAN+rVV10_at_250_C": {"equation": "O–H* + AlCl₃ → O–AlCl₂* + HCl", "sort": "exchange of its Cl with the face's O–H", "lengths_at_its_top_Å": {"O–H, parting": 1.37, "H–Cl, forming": 1.43, "Al–O, forming": 1.78}, "barrier_eV": {"r²SCAN+rVV10": 0.68, "rev-vdW-DF2": 0.69, "optB88-vdW": 0.73, "HSE06-D3(BJ)": 0.77, "ωB97M-V": 0.75, "spread": "0.09 eV (13%)"}, "top_eV": {"r²SCAN+rVV10": -1.2, "rev-vdW-DF2": -0.98, "optB88-vdW": -1.09, "HSE06-D3(BJ)": -1.14, "ωB97M-V": -1.04, "spread": "0.22 eV (18%)"}, "reaction_energy_with_the_by_product_in_the_gas_eV": {"r²SCAN+rVV10": -0.86, "rev-vdW-DF2": -0.7, "optB88-vdW": -0.81, "HSE06-D3(BJ)": -0.85, "ωB97M-V": -0.87, "spread": "0.17 eV (20%)"}, "the_same_with_the_product_settled_to_a_lower_form_which_the_rates_do_not_use_eV": {"r²SCAN+rVV10": -1.38, "rev-vdW-DF2": -1.22, "optB88-vdW": -1.32, "HSE06-D3(BJ)": -1.36, "ωB97M-V": -1.35, "spread": "0.16 eV (12%)"}, "desorption_barrier_of_the_by_product_eV": {"r²SCAN+rVV10": 0.35, "rev-vdW-DF2": 0.29, "optB88-vdW": 0.31, "HSE06-D3(BJ)": 0.31, "ωB97M-V": 0.27, "spread": "0.08 eV (23%)"}, "vibrations": "calculated", "log10_prefactor_per_second_at_250_C": 11.8}, "log10_rate_of_the_fastest_reaction_per_site_per_second": {"r²SCAN+rVV10": [4.1, 4.3, 4.3], "rev-vdW-DF2": [4.2, 4.3, 4.3], "optB88-vdW": [4.0, 4.3, 4.3], "HSE06-D3(BJ)": [3.6, 4.3, 4.3], "ωB97M-V": [3.9, 4.3, 4.3], "spread": [0.6, 0.0, 0.0]}}}, "comparison": {"about": "These are calculated steps on ideal slabs, and no forecast of whether or where a film grows, even where the methods agree. A rule that we built on such steps called 22 of 50 published cases of selective deposition rightly (44%), where always saying “no selectivity” gets 25. What follows comes from the same states as the rates above. The precursor's uptake is how often an empty site gains it for at least a second. Where the bound molecule stays that long, every collision is assumed to count, less any that a calculated saddle before that state turns back. Otherwise it's the collisions times the chance of its likeliest reaction that leaves its central atom there. It has a range where a product can fall back or carry that atom off, or where the whole molecule, if it ignored its neighbours, would fill most sites but leaves within a second, as the further step that uses that state up takes a second or no time. Where r²SCAN+rVV10 has a by-product leave within that second, its calculated exit is the further step, and gives no range.", "log10_of_the_precursor's_uptake_on_W(110)_over_that_on_SiO₂": {"r²SCAN+rVV10": [0.0, 0.0, 0.0], "rev-vdW-DF2": [0.0, 0.0, 0.0], "optB88-vdW": [0.0, 0.0, 0.0], "spread": [0.0, 0.0, 0.0]}, "at_250_C": "By r²SCAN+rVV10, on W(110) the precursor binds by 2.7 eV and stays, and is assumed to be taken up at every collision, which is an upper limit, as any barrier on its way in is left out. On SiO₂ the precursor binds by 1.9 eV and stays, and is assumed to be taken up at every collision, which is an upper limit, as any barrier on its way in is left out. Its calculated uptake is within tenfold on the two by all 3 methods. It's over 1 s⁻¹ on both by all 3 methods."}, "run_times": {"about": "Measured hours of all the calculations that this pair draws on, most of which other records share. A card is a GPU.", "programs": ["dft", "dft", "PET-MAD-S 1.6.0", "simple-dftd3 1.7"], "r²SCAN+rVV10": {"core_hours": 132.87}, "rev-vdW-DF2": {"core_hours": 14.11}, "optB88-vdW": {"core_hours": 10.53}, "HSE06-D3(BJ)": {"core_hours": 12.33}, "ωB97M-V": {"core_hours": 33.66, "card_hours": 0.01}, "searches, and other runs": {"core_hours": 36.99, "card_hours": 0.04}}}